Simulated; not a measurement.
{"formula": "Ba3Ga3N5", "space_group": "C2/c", "property": "orbital make-up of the electronic states", "method": {"name": "r²SCAN, with Löwdin's projections of the states", "program": "our DFT code", "known_error": "In our tests on 61 crystals, our DFT code and VASP agreed within 0.05 eV on a centre and 1 point on a share nine times in ten, but another choice of orbitals often changes a share by 10 to 60% of itself, and typically moves a centre by 0.1 eV, or by 0.3 for an early metal's d and 0.7 for a metal's p."}, "notes": ["Our DFT code projects the states on free atoms' orbitals, made orthogonal by Löwdin's method, and our own script averages over energy, so counts and shares are approximate.", "A shell's centre is the mean energy of the middle 80% of its filled states, over all its element's atoms, and its marks are the means around their 10% and 90% points. Its count includes its share of the bonds, so a formally empty shell has one too.", "What a shell has below the lowest energy that is counted, as in the 2s bands of N, O and F, is left out, so its count can be short.", "Energies are from the valence-band top, and states are counted down to −12 eV, or −17 for Ba 5p and Ga 4s. A shell may have gaps between its marks, so its centre is a mean and needn't be a level. Weight in a distant band can pull a mark far out, and the centre too.", "The shares of the highest filled and the lowest empty state are means over any states that are degenerate with them. Those within 0.3 eV can differ, since a flatter band nearby can outweigh that state.", "The empty d shell of Ba is projected on for the shares, and not for the counts.", "The d shell of Ba is wide enough to take in part of the neighbours' states, so its weight in the filled states can be too high.", "These states are calculated without spin–orbit coupling, which would split Ba 5p.", "The remaining notes are on the crystal's structure and ground state.", "The gap in r²SCAN is typically 20 to 30% too narrow, by our tests."], "caution": "Some of these results are doubtful; see the notes after them.", "values": {"filled_shells": {"Ba 5p": {"electrons_per_atom": 5.9, "centre_eV": -12.34, "lower_mark_eV": -13.6, "upper_mark_eV": -11.0}, "Ga 4s": {"electrons_per_atom": 0.8, "centre_eV": -7.22, "lower_mark_eV": -15.5, "upper_mark_eV": -3.6}, "Ga 4p": {"electrons_per_atom": 1.1, "centre_eV": -3.02, "lower_mark_eV": -8.9, "upper_mark_eV": -1.2}, "N 2p": {"electrons_per_atom": 4.4, "centre_eV": -1.77, "lower_mark_eV": -4.6, "upper_mark_eV": -0.3}}, "shares_within_0.3_eV_of_the_valence_band_top_percent": {"N 2p": 87, "Ba 5d": 6, "Ga 4p": 1, "the rest": 6}, "shares_within_0.3_eV_of_the_conduction_band_bottom_percent": {"Ba 5d": 21, "N 2p": 13, "Ga 4s": 3, "Ga 4p": 3, "the rest": 60}, "shares_of_the_highest_filled_state_percent": {"N 2p": 91, "Ba 5d": 2, "Ga 4p": 1, "the rest": 6}, "shares_of_the_lowest_empty_state_percent": {"Ba 5d": 15, "N 2p": 9, "Ga 4s": 4, "Ga 4p": 3, "the rest": 70}}, "structure": {"cell": {"a": 16.783, "b": 8.333, "c": 11.651, "beta": 109.81}, "sites": [["Ba", "4e", 0, 0.1554, 0.25], ["Ba", "4e", 0, 0.6617, 0.25], ["Ba", "8f", 0.189, 0.4096, 0.3841], ["Ba", "8f", 0.206, 0.1248, 0.8374], ["Ga", "8f", 0.0793, 0.0675, 0.9984], ["Ga", "8f", 0.0796, 0.4355, 0.0568], ["Ga", "8f", 0.0977, 0.245, 0.5497], ["N", "8f", 0.0302, 0.3987, 0.4211], ["N", "8f", 0.0446, 0.0743, 0.617], ["N", "8f", 0.137, 0.2682, 0.0031], ["N", "8f", 0.1514, 0.1033, 0.4612], ["N", "8f", 0.1564, 0.4079, 0.6735]], "relaxed_in": "r²SCAN", "starting_structure": "a measured one from the Crystallography Open Database"}, "ground_state": {"method": "r²SCAN", "program": "our DFT code", "energy_above_hull_meV_per_atom": 8, "magnetic_order": "none"}, "notes_on_the_results": {"notes": ["The highest energy at which Ba 5p holds most of the states is −10.61 eV, and the next band begins 4.95 eV above that.", "The rest of the states lies in shells that aren't named, such as most elements' outer s, or in no orbital, as between the atoms. At the conduction-band bottom it is so large that the named shells are a poor description. Most metals' empty p shells aren't projected on, so their neighbours' counts and shares take in part of that weight.", "The remaining notes are on the crystal's structure and ground state.", "Learned potentials relaxed some other structures of this formula and put them higher, and DFT didn't calculate them, so one may still be lower."]}, "run_times": {"this_property": ["Our DFT code, r²SCAN single point with density of states, 2 runs (44 atoms, 48 k-points, 320-point k-mesh for the density of states): 2.9 to 4.7 min each on 16 vCPUs (AMD EPYC).", "Of these, the runs added for the analysis of the shells (methods run: r²SCAN) used 46 vCPU-minutes.", "Of these, the runs added for the analysis of the band edges (methods run: r²SCAN) used 75 vCPU-minutes.", "A calculation may also rest on runs that weren't added for it."]}}